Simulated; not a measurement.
{"formula": "C2H3N5O2", "space_group": "P2_12_12_1", "property": "relaxed structure and formation energy", "method": {"name": "r²SCAN+rVV10", "program": "dft", "known_error": "On molecular and organic crystals with hydrogen in our tests, none with a Hubbard U, it put 14 formation energies 0.1 eV per atom below their measured enthalpies, and made volumes 5% too small, on average. Its competing phases and elements may have used any of our builds. Put on one zero, their energies agreed within 0.13 meV per atom in nine of ten, but about one magnetic run in fifty ended in another state."}, "notes": ["The hull is built from a list of measured and predicted phases of these elements, in the same method. Most of those were relaxed by a learned potential and then loosely by DFT, which in a few left the potential's cell as it was.", "The formation energy leaves out zero-point energy, which matters with so much hydrogen, and in our tests those of compounds rich in N–H bonds lay 0.06 to 0.19 eV per atom below their measured enthalpies.", "The cohesive energy is relative to free atoms, and not to free molecules.", "An organic compound can lie far above the hull and still keep, since its bonds change only over high barriers.", "The groups are judged by their atoms' distances, and leave out bonds to metals.", "A label such as C1 counts that element's sites, in the structure's order.", "The formation energy is relative to graphite, H₂ molecules, O₂ molecules and N₂ molecules.", "In a crystal of molecules, the gap in r²SCAN+rVV10 was typically 35 to 45% narrower than by G₀W₀ in our tests."], "structure": {"cell": {"a": 3.406, "b": 9.293, "c": 13.967}, "sites": [["C", "4a", 0.0615, 0.1982, 0.3955], ["C", "4a", 0.2031, 0.0064, 0.844], ["H", "4a", 0.0215, 0.8102, 0.1044], ["H", "4a", 0.0733, 0.0905, 0.8007], ["H", "4a", 0.1972, 0.8963, 0.4807], ["O", "4a", 0.0533, 0.0245, 0.156], ["O", "4a", 0.1716, 0.793, 0.5827], ["N", "4a", 0.032, 0.1086, 0.4673], ["N", "4a", 0.1606, 0.7931, 0.7375], ["N", "4a", 0.1797, 0.9832, 0.4336], ["N", "4a", 0.2312, 0.1407, 0.1577], ["N", "4a", 0.2225, 0.1309, 0.3179]], "relaxed_in": "r²SCAN+rVV10", "before_relaxation": {"source": "a measured one from the Crystallography Open Database", "space_group": "P2_12_12_1", "cell": {"a": 3.607, "b": 9.299, "c": 14.057}, "sites": [["C", "4a", 0.0774, 0.1977, 0.394], ["C", "4a", 0.1873, 0.0044, 0.8462], ["H", "4a", 0.012, 0.795, 0.108], ["H", "4a", 0.062, 0.072, 0.8132], ["H", "4a", 0.23, 0.903, 0.4765], ["O", "4a", 0.0704, 0.0233, 0.1599], ["O", "4a", 0.187, 0.7949, 0.5838], ["N", "4a", 0.0455, 0.1105, 0.4659], ["N", "4a", 0.1512, 0.7934, 0.737], ["N", "4a", 0.195, 0.9849, 0.4339], ["N", "4a", 0.236, 0.1395, 0.1596], ["N", "4a", 0.2397, 0.1308, 0.319]]}}, "values": {"formation_energy_eV_per_atom": 0.04, "energy_above_hull_meV_per_atom": 576, "cohesive_energy_eV_per_atom": 4.3, "band_gap_eV": 3.92, "gap_is_direct": false, "least_direct_gap_eV": 4.02, "density_g_per_cm3": 1.94, "volume_Å3_per_atom": 9.21, "magnetic_order": "none", "covalent_groups_of_non_metals_per_formula_unit": {"C2H3N5O2": 1}, "dimensions_of_bonding": 0, "is_polar": false, "nearest_neighbours_Å": {"H–N": 1.04, "C–H": 1.08, "O–N": 1.24, "C–N": 1.31, "N–N": 1.33}, "neighbours": {"C1 and C2": "1 H at 1.08 Å and 2 N at 1.31 to 1.37 Å (N–C–N 106 to 110°)", "H1 and H2": "1 C at 1.08 Å", "H3": "1 N at 1.04 Å, facing 1 O at 1.72 Å (N–H···O 162°)", "O1 and O2": "1 N at 1.24 to 1.26 Å", "N1": "1 C at 1.31 Å and 1 N at 1.35 Å (C–N–N 105°)", "N2": "2 N at 1.33 and 1.39 Å (111° apart)", "N3": "1 H at 1.04 Å, 1 C at 1.32 Å and 1 N at 1.35 Å (C–N–N 112°)", "N4": "2 O at 1.24 and 1.26 Å and 1 N at 1.33 Å", "N5": "2 C at 1.35 and 1.37 Å and 1 N at 1.39 Å"}, "lowest_mixture_of_other_formulas": [{"formula": "NH4HCO3", "space_group": "Pccn", "share_of_atoms": 0.417, "formation_energy_eV_per_atom": -0.965, "structure_is_from": "the Materials Project"}, {"formula": "N2", "space_group": "P4_2/mnm", "share_of_atoms": 0.333, "formation_energy_eV_per_atom": -0.047, "structure_is_from": "the Materials Project"}, {"formula": "C3H3O3N3", "space_group": "C2/c", "share_of_atoms": 0.167, "formation_energy_eV_per_atom": -0.711, "structure_is_from": "the Materials Project"}, {"formula": "C", "share_of_atoms": 0.083}], "energy_above_that_mixture_meV_per_atom": 576}, "measured": ["Measured at an unlisted temperature: a = 3.607 Å, b = 9.299 Å and c = 14.057 Å (Vasiliev et al., Acta Crystallographica C, 1999; COD 2008439). The relaxed volume is 6.2% smaller. In the measured cell, the relaxed fractional coordinates put every atom but H within 0.09 Å of its measured place, and every H within 0.25 Å. A measured place of H is often rough, above all where it was found with X-rays, which hardly see H and put it too near the atom that it is bonded to.", "Measured: volume 9.82 Å³/atom (293 K, diffraction)."], "notes_on_the_results": {"notes": ["DFT reaches this structure both by itself and after a learned potential has taken the relaxation's first steps. No distortion of lower symmetry was looked for, except any that an order of spins or orbitals brings, so the crystal may be unstable against one.", "Its volume ends 6% smaller than in the measured structure from which it began. The calculation leaves out thermal and zero-point expansion.", "The strongest bonds, judged by their lengths, form separate C₂H₃O₂N₅ groups, and the shortest contact between those is H–O at 1.72 Å. Between atoms other than H it is O–N at 2.73 Å.", "Another structure of this formula, a measured one (COD 4037665) in space group Iba2, made of separate C₂H₃O₂N₅ molecules whose atoms are bonded differently, lies 22 meV per atom below the crystal. That structure has a formation energy of 0.019 eV per atom and 9.6 Å³ per atom, and is listed with 48 atoms in its primitive cell. On its own mesh of k-points, that structure's gap is 1.8 eV in r²SCAN+rVV10.", "The relaxed crystal is itself among the listed phases, and the Materials Project or the COD lists a sample in its space group.", "No moments survive from a start with parallel spins.", "The band gap is indirect, from a point near k = (0.08, 0.04, 0) to a point near k = (0.42, 0.21, 0). The least direct gap lies at a point near k = (0.21, 0, 0). Here k is in the reciprocal axes of the conventional cell."]}, "run_times": {"relaxation_and_ground_state": ["The learned potential PET-MAD, first guess at the structure, which DFT may not use (48 atoms): 29 s on 4 vCPUs (AMD EPYC).", "r²SCAN+rVV10 single point, 2 runs (48 atoms, 20 k-points, spin-polarised): 14 to 16 s each on 16 vCPUs (AMD EPYC).", "r²SCAN+rVV10 relaxation, 5 runs (48 atoms): from 10 s (20 k-points, 2 steps) to 38 s (20 k-points, 14 steps) on 16 vCPUs (AMD EPYC), summing to 1.8 min.", "r²SCAN+rVV10 single point with band energies, 3 runs (48 atoms, 20 k-points): from 11 s (bands at 8 k-points) to 24 s (bands at 58 k-points) on 16 vCPUs (AMD EPYC), summing to 55 s.", "Together these used 53 vCPU-minutes."]}}